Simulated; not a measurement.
{"formula": "LiTaO3", "space_group": "Pnma", "property": "electric field gradients and quadrupole couplings", "method": {"name": "r²SCAN", "program": "dft", "known_error": "In our tests on 74 crystals, 83 quadrupole couplings of various elements lay typically 10% from the measured ones, and within 25% four times in five, though small ones can be far off."}, "notes": ["The gradients are for atoms at rest. Vzz is the tensor's principal value of largest size. A coupling is the size of eQVzz/h, for the isotope's tabulated quadrupole moment Q (Stone, IAEA, INDC(NDS)-0833, 2021). A site's number counts its element's sites in the structure's order.", "Spin–orbit coupling is left out, which can move the gradients at and beside Ta. In our tests it moved some heavy elements' by next to nothing, and Bi's in Bi₂Se₃ by over half.", "The remaining notes are on the crystal's structure and ground state.", "In a wide-gap oxide of Ti, V, Nb, Ta, Mo or W, the gap in r²SCAN is typically 0 to 15% below the measured edge of absorption, by our tests."], "caution": "Some of these results are doubtful; see the notes after them.", "values": {"sites": {"Li": {"Vzz_1e21_V_per_m2": 0.23, "asymmetry": 0.23, "Vzz_axis": "at 89° to its shortest bond (to O)", "isotope": "7Li", "quadrupole_coupling_size_MHz": 0.219, "highest_NQR_line_MHz": 0.11}, "Ta": {"Vzz_1e21_V_per_m2": -39.2, "asymmetry": 0.86, "isotope": "181Ta", "quadrupole_coupling_size_MHz": 3006, "highest_NQR_line_MHz": 592}, "O1": {"Vzz_1e21_V_per_m2": -4.78, "asymmetry": 0.89, "isotope": "17O", "quadrupole_coupling_size_MHz": 2.96, "highest_NQR_line_MHz": 0.796}, "O2": {"Vzz_1e21_V_per_m2": -4.56, "asymmetry": 0.85, "isotope": "17O", "quadrupole_coupling_size_MHz": 2.82, "highest_NQR_line_MHz": 0.765}}}, "structure": {"cell": {"a": 5.076, "b": 8.498, "c": 4.701}, "sites": [["Li", "4a", 0, 0, 0], ["Ta", "4c", 0.0565, 0.25, 0.4431], ["O", "4c", 0.3918, 0.25, 0.6924], ["O", "8d", 0.2022, 0.6023, 0.7068]], "relaxed_in": "r²SCAN", "starting_structure": "a calculated one from the Materials Project"}, "ground_state": {"method": "r²SCAN", "program": "dft", "energy_above_hull_meV_per_atom": 111, "magnetic_order": "none"}, "notes_on_the_results": {"notes": ["Where the asymmetry is near 1, Vzz's sign and axis say little.", "The remaining notes are on the crystal's structure and ground state.", "The crystal lies 111 meV per atom above another structure of this formula, a measured one (COD 2101846) in space group R3c."]}, "run_times": {"this_property": ["r²SCAN single point with electric field gradients (20 atoms, 192 k-points): 7 s on 4 vCPUs (AMD EPYC)."]}}